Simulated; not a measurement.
{"material": "amorphous Si₈₈Sr₇Ge₅ oxide", "family": "silicate glasses and oxynitrides", "design": {"base": "Si", "second": "Ge", "second_percent": 5, "third": "Sr", "third_percent": 7, "fourth": null, "fourth_percent": 0, "nitrogen": 0}, "nominal_atomic_percent": {"Ge": 1.71, "O": 65.87, "Si": 30.03, "Sr": 2.39}, "method": "One cell of this glass, which learned potentials quenched from the melt and DFT then relaxed. One cell's values scatter about the glass's. Springs kept the hot anions from pairing. So fast a quench leaves more disorder than a real glass has, and the composition may really crystallise or unmix. VASP then calculated the cells in r²SCAN+rVV10 at one k-point, without spin. A cell counts as relaxed if no force is over 0.15 eV/Å. A learned potential proposes how the ions follow a strain or a field, and directions in which it slides are pinned. That can leave one cell's modulus a fifth too high. The moduli are Voigt's averages, an upper bound. Neighbours are counted within 1.32 times the cation's usual distance to its three nearest anions, and their means are over the cations. The mean bond length averages each kind of bond's median. The formation energy is from the elements' crystals and molecules, whose runs had their own cutoff and k-meshes, with no correction. The electrons' responses are plain r²SCAN's. The spectrum is of independent electrons on a finer mesh, with the empty bands raised by HSE06's shift. Tauc's line is fitted where α is 30,000 to 200,000 per cm, and no gap is given where it ends well below the cells' lowest transitions. The index is at 633 nm, from ε∞ in a finite field, with that spectrum's dispersion.", "check_against_measurements": {"summary": "Against measurements on dense films and bulk glasses of oxides and oxynitrides, this method's mean error, and its root-mean-square error in a change, were: density 1% low and 5% (45 cases); Young's modulus 18% low and 21% (29 cases); index 1% high and 3% (34 cases); dielectric constant κ 3% low and 37% (76 cases); Tauc gap 13% low and 23% (31 cases, and 1 with no value). Over amorphous materials of all sorts, they were 1% high and 2% for 50 bond lengths, and 1% high and 13% for 53 coordination numbers. No formation energy or thermal conductivity was compared.", "properties": {"density": {"bar": "met", "least_change_taken_as_resolved": "12%"}, "Young's modulus": {"bar": "missed, with an error in a change of 21% (23% among films), against a bar of 11% and 64% for predicting no change", "least_change_taken_as_resolved": "26%"}, "refractive index": {"bar": "missed, with an error in a change of 4.1% among films, against a bar of 3.5% and 19% for predicting no change", "least_change_taken_as_resolved": "7%"}, "dielectric constant κ": {"bar": "missed, with an error in a change of 37% (45% among films), against a bar of 15% and 90% for predicting no change", "least_change_taken_as_resolved": "45%"}, "Tauc gap": {"bar": "missed, with an error in a change of 23%, against a bar of 9% and 39% for predicting no change", "least_change_taken_as_resolved": "26%"}, "mean bond length": {"bar": "missed, with an error in a change of 2.7% among films, against a bar of 2% and 22% for predicting no change", "least_change_taken_as_resolved": "4%"}, "mean coordination number": {"bar": "missed, with an error in a change of 13% (15% among films), against a bar of 10% and 69% for predicting no change", "least_change_taken_as_resolved": "17%"}}}, "atoms_in_the_cell": {"Ge": 2, "O": 66, "Si": 30, "Sr": 2}, "density_g_per_cm3": 2.407, "youngs_modulus_gpa": 63.849, "mean_coordination": 4.088, "mean_bond_length_angstrom": 1.706, "formation_energy_ev_per_atom": -2.908, "static_dielectric_constant": 4.086, "refractive_index": 1.481, "tauc_gap_ev": 6.363, "bulk_modulus_gpa": 40.854, "shear_modulus_gpa": 25.756, "electronic_dielectric_constant": 2.167, "hse06_gap_between_levels_at_gamma_ev": 5.239, "failures": [], "structure_from_the_learned_potential": {"cubic_cell_side_angstrom": 11.532, "positions_angstrom": {"Ge": [[5.215, 5.32, 8.065], [9.137, 0.767, 11.046]], "O": [[8.668, 3.738, 9.618], [1.211, 3.516, 8.262], [9.521, 4.568, 0.586], [0.898, 7.34, 2.843], [1.365, 5.717, 7.062], [11.411, 2.915, 1.383], [7.113, 5.056, 3.222], [10.841, 0.938, 11.334], [3.373, 1.747, 8.636], [5.101, 2.432, 6.559], [5.615, 7.743, 4.774], [8.501, 9.765, 2.871], [5.734, 2.749, 11.425], [8.846, 1.045, 9.337], [3.865, 4.575, 0.053], [1.717, 9.746, 2.779], [3.501, 7.863, 3.372], [1.442, 5.69, 9.634], [0.721, 1.089, 8.497], [0.876, 11.362, 4.876], [6.363, 5.178, 0.651], [0.621, 2.205, 6.058], [5.994, 0.397, 1.275], [6.87, 9.697, 8.028], [4.651, 9.291, 6.513], [1.67, 1.972, 10.811], [3.983, 0.431, 2.932], [11.048, 5.119, 2.749], [10.216, 2.636, 7.734], [8.793, 0.567, 2.68], [1.486, 5.605, 4.542], [10.799, 9.641, 7.017], [3.558, 4.776, 8.149], [5.245, 9.646, 2.654], [2.388, 11.152, 9.799], [2.12, 1.998, 3.97], [3.335, 6.994, 5.889], [2.354, 8.519, 10.033], [3.234, 2.697, 1.748], [4.358, 9.672, 9.005], [0.843, 7.915, 5.925], [6.345, 4.611, 6.932], [8.798, 10.999, 5.206], [5.765, 4.884, 9.669], [1.62, 0.606, 1.736], [5.343, 6.957, 7.49], [0.976, 9.938, 0.281], [9.15, 3.409, 2.968], [1.881, 9.498, 7.753], [6.482, 11.494, 3.866], [7.272, 3.055, 4.963], [11.08, 3.387, 10.411], [2.95, 0.931, 6.202], [2.01, 5.056, 1.961], [5.148, 0.111, 7.512], [7.624, 2.37, 7.49], [0.285, 7.462, 11.172], [8.909, 10.733, 0.277], [0.048, 7.676, 8.529], [6.672, 2.637, 2.409], [4.56, 4.875, 2.556], [10.898, 10.62, 2.14], [2.57, 7.975, 0.972], [10.284, 5.821, 9.863], [8.091, 1.865, 0.325], [5.857, 7.177, 2.255]], "Si": [[4.749, 7.73, 6.173], [1.607, 1.144, 5.281], [1.792, 6.58, 5.798], [9.31, 10.773, 1.856], [0.197, 2.303, 11.421], [0.283, 2.379, 7.605], [0.98, 5.715, 3.017], [4.122, 1.303, 7.224], [5.104, 8.156, 3.286], [2.742, 1.43, 2.614], [8.06, 11.133, 3.838], [6.599, 1.89, 0.976], [3.385, 4.297, 1.59], [5.403, 11.26, 2.666], [1.528, 8.476, 11.382], [0.935, 10.69, 1.706], [6.575, 3.086, 6.445], [2.069, 1.151, 9.432], [9.845, 4.427, 10.529], [2.217, 8.234, 2.516], [5.425, 4.338, 11.146], [0.494, 8.724, 7.368], [8.83, 2.526, 8.547], [5.988, 5.577, 2.18], [1.966, 4.919, 8.306], [2.77, 9.749, 9.09], [10.262, 3.971, 1.927], [7.587, 3.513, 3.427], [0.142, 6.659, 9.765], [5.37, 10.05, 7.784]], "Sr": [[8.789, 10.755, 7.526], [10.947, 9.677, 4.602]]}}, "structure_relaxed_by_dft": {"cubic_cell_side_angstrom": 11.525, "positions_angstrom": {"Ge": [[5.215, 5.325, 8.062], [9.135, 0.764, 11.049]], "O": [[8.648, 3.737, 9.62], [1.212, 3.5, 8.255], [9.515, 4.564, 0.592], [0.894, 7.344, 2.844], [1.369, 5.7, 7.054], [11.413, 2.916, 1.392], [7.113, 5.06, 3.225], [10.841, 0.931, 11.339], [3.366, 1.75, 8.627], [5.085, 2.433, 6.548], [5.624, 7.737, 4.772], [8.488, 9.756, 2.887], [5.727, 2.744, 11.408], [8.832, 1.043, 9.337], [3.866, 4.584, 0.048], [1.722, 9.748, 2.774], [3.502, 7.857, 3.377], [1.442, 5.683, 9.63], [0.715, 1.077, 8.507], [0.873, 11.34, 4.844], [6.366, 5.167, 0.653], [0.598, 2.176, 6.06], [5.996, 0.399, 1.28], [6.873, 9.698, 7.994], [4.639, 9.291, 6.495], [1.675, 1.976, 10.81], [3.977, 0.445, 2.93], [11.038, 5.118, 2.758], [10.202, 2.63, 7.744], [8.787, 0.568, 2.673], [1.501, 5.601, 4.531], [10.808, 9.64, 6.996], [3.562, 4.765, 8.151], [5.236, 9.652, 2.664], [2.405, 11.146, 9.805], [2.105, 2.003, 3.972], [3.351, 6.97, 5.892], [2.365, 8.514, 10.033], [3.22, 2.708, 1.748], [4.369, 9.658, 8.989], [0.868, 7.909, 5.919], [6.328, 4.614, 6.914], [8.807, 11.008, 5.21], [5.776, 4.874, 9.656], [1.608, 0.616, 1.732], [5.354, 6.969, 7.494], [0.981, 9.937, 0.28], [9.141, 3.398, 2.971], [1.892, 9.498, 7.753], [6.48, 11.501, 3.874], [7.258, 3.048, 4.956], [11.059, 3.369, 10.407], [2.929, 0.925, 6.198], [2.005, 5.068, 1.947], [5.133, 0.112, 7.497], [7.605, 2.38, 7.489], [0.287, 7.459, 11.165], [8.899, 10.717, 0.277], [0.061, 7.678, 8.521], [6.659, 2.644, 2.404], [4.557, 4.883, 2.554], [10.887, 10.605, 2.143], [2.575, 7.973, 0.977], [10.282, 5.809, 9.849], [8.092, 1.873, 0.328], [5.856, 7.182, 2.248]], "Si": [[4.755, 7.728, 6.168], [1.591, 1.133, 5.272], [1.805, 6.566, 5.795], [9.297, 10.755, 1.859], [0.203, 2.302, 11.424], [0.275, 2.365, 7.609], [0.978, 5.716, 3.012], [4.106, 1.306, 7.213], [5.105, 8.157, 3.285], [2.732, 1.44, 2.614], [8.058, 11.136, 3.845], [6.594, 1.894, 0.972], [3.383, 4.305, 1.585], [5.398, 11.266, 2.672], [1.531, 8.472, 11.377], [0.929, 10.688, 1.707], [6.56, 3.087, 6.433], [2.072, 1.149, 9.436], [9.832, 4.422, 10.526], [2.219, 8.234, 2.522], [5.427, 4.336, 11.135], [0.511, 8.723, 7.357], [8.811, 2.525, 8.55], [5.99, 5.58, 2.178], [1.966, 4.905, 8.305], [2.781, 9.745, 9.089], [10.254, 3.964, 1.934], [7.579, 3.513, 3.424], [0.141, 6.656, 9.756], [5.37, 10.048, 7.763]], "Sr": [[8.81, 10.75, 7.527], [10.932, 9.646, 4.59]]}}, "run_times": ["melt and quench on the learned potential PET-MAD-S 1.6 (with VASP's single points, to correct its pressure), 6 runs (99 to 100 atoms): 6,653 to 11,837 s each on 4 vCPUs (AMD EPYC).", "r²SCAN+rVV10 relaxation in VASP, 6 runs (99 to 100 atoms): 352 to 4,398 s each on 16 vCPUs (AMD EPYC, Intel Xeon).", "r²SCAN response to a field in VASP, 3 runs (100 atoms): 1,042 to 2,389 s each on 16 vCPUs (AMD EPYC, Intel Xeon).", "r²SCAN response to a field in VASP (again, by damped steps, as the Born charges had missed their sum rule), 3 runs (100 atoms): 1,578 to 3,229 s each on 16 vCPUs (AMD EPYC).", "r²SCAN+rVV10 force constants in VASP, 3 runs (100 atoms): 1,188 to 1,644 s each on 16 vCPUs (AMD EPYC).", "r²SCAN+rVV10 elastic constants in VASP, 5 runs (99 to 100 atoms): 2,691 to 4,018 s each on 16 vCPUs (AMD EPYC).", "HSE06 levels in VASP, 3 runs (100 atoms): 163 to 269 s each on 16 vCPUs (AMD EPYC, Intel Xeon).", "r²SCAN optical spectrum in VASP, 3 runs (100 atoms): 655 to 831 s each on 16 vCPUs (AMD EPYC, Intel Xeon)."]}